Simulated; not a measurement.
{"formula": "WRu2P", "space_group": "P4/mmm", "property": "plasma frequency and Fermi velocity", "method": {"name": "r²SCAN", "program": "The DFT code and BoltzTraP2 26.3.1", "known_error": "In our tests on 28 metals, its plasma frequencies missed the measured ones by 13% in the median and were mostly too high, most of all in the magnets Fe and FeSn, at 1.7 and 2.6 times the measured."}, "notes": ["BoltzTraP2 interpolated the bands from 845 irreducible k-points. The sums over the Fermi surface are at 300 K, without spin–orbit coupling. The plasma frequency is Drude's, unscreened. All electrons are taken to have one mean free path λ, which isn't calculated. Correlations that make electrons heavier are left out."], "values": {"plasma_frequency_eV": 5.83, "rms_fermi_velocity_1e5_m_per_s": 6.65, "resistivity_times_mean_free_path_1e-16_ohm_m2": 10.3, "lowest_plasma_frequency_eV": 5.6, "highest_plasma_frequency_eV": 5.94, "resistivity_times_mean_free_path_along_best_axis_1e-16_ohm_m2": 9.79, "resistivity_times_mean_free_path_along_worst_axis_1e-16_ohm_m2": 10.6}, "structure": {"cell": {"a": 2.82, "c": 6.742}, "sites": [["W", "1a", 0, 0, 0], ["Ru", "2h", 0.5, 0.5, 0.2896], ["P", "1b", 0, 0, 0.5]], "relaxed_in": "r²SCAN", "starting_structure": "a calculated one from the Alexandria database"}, "ground_state": {"method": "r²SCAN", "program": "dft", "energy_above_hull_meV_per_atom": 124, "magnetic_order": "none"}, "notes_on_the_results": {"notes": ["The plasma frequency is 5.94 eV in the ab plane and 5.60 along c, with a root mean square of 5.83. On their own k-mesh, these sums have 0.40 states per eV and atom at the Fermi level.", "The resistivity times λ is 10.6 × 10⁻¹⁶ Ω m² in the ab plane and 9.79 along c, with a harmonic mean of 10.3."]}, "run_times": {"this_property": ["r²SCAN single point with band energies, 5 runs (4 atoms, 784 k-points): from 8 s (bands at 135 k-points) to 12 s (bands at 845 k-points) on 4 vCPUs (AMD EPYC), summing to 47 s.", "BoltzTraP2, band interpolation and Boltzmann transport, 3 runs (4 atoms, 5 bands): from 10 s (355 irreducible k-points) to 14 s (845 irreducible k-points) on 4 vCPUs (AMD EPYC), summing to 35 s.", "Together these used 5.5 vCPU-minutes."]}}